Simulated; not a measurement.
{"formula": "Ag3ReI2Br6", "space_group": "C2/m", "property": "magnetic ground state among collinear orders", "method": {"name": "r²SCAN+rVV10", "program": "dft", "known_error": "On oxides and halides that come out as metals without a U in our tests, it told rightly whether a magnet has a net moment or is an antiferromagnet in 25 of 44, and gave moments to 32 of 38 that have no magnetic order. Its competing phases and elements may have used any of our builds. Put on one zero, their energies agreed within 0.13 meV per atom in nine of ten, but about one magnetic run in fifty ended in another state."}, "notes": ["The moments are spins alone, and a site's is that within a sphere whose radius is about 0.4 of its atom's shortest bond. That holds only a third to three quarters of a 4d or 5d ion's spin.", "A label such as Ag1 counts that element's sites, in the structure's order.", "The values with spin–orbit coupling rest on a further run, with no atom moved and the spins started along c. All the others leave it out.", "The polarisation is averaged over about 0.1 eV.", "Without a U, r²SCAN+rVV10 can turn an insulating oxide or halide with moments into a metal.", "The magnetic orders were compared without spin–orbit coupling, which is strong on Re, and can change which is lowest.", "r²SCAN+rVV10 can give a metal moments that are too large, or that the real one lacks, and can choose the wrong order."], "caution": "Some of these results are doubtful; see the notes after them.", "structure": {"cell": {"a": 14.545, "b": 7.723, "c": 6.096, "beta": 92.69}, "sites": [["Ag", "2a", 0, 0, 0], ["Ag", "4f", 0.25, 0.25, 0.5], ["Re", "2d", 0, 0.5, 0.5], ["I", "4i", 0.1803, 0, 0.2079], ["Br", "4i", 0.3667, 0, 0.742], ["Br", "8j", 0.0775, 0.2691, 0.7312]], "relaxed_in": "r²SCAN+rVV10", "starting_structure": "a calculated one from the Alexandria database"}, "values": {"magnetic_order": "ferromagnetic", "kind_of_order_is_decided_in_this_method": true, "net_moment_μB_per_formula_unit": 2.0, "magnetisation_T": 0.068, "site_moments_μB": {"Ag1": -0.03, "Ag2": -0.06, "Re": 1.65, "I": -0.06}, "spin_polarisation_at_fermi_level_percent": 97, "with_spin_orbit": {"sizes_of_spin_moments_μB": {"Re": 1.6}, "net_spin_moment_μB_per_formula_unit": 1.98}, "without_it_on_the_same_k_points": {"sizes_of_spin_moments_μB": {"Re": 1.65}, "net_spin_moment_μB_per_formula_unit": 2.0}, "list_of_orders": [{"order": "parallel spins", "energy_meV_per_magnetic_atom": 0}, {"order": "spins opposed in all of the Re–Re pairs at 6.10 Å, none at 7.72 Å and none at 8.23 Å", "energy_meV_per_magnetic_atom": 11.6}, {"order": "spins opposed in none of the Re–Re pairs at 6.10 Å, half at 7.72 Å and 1/4 at 8.23 Å", "energy_meV_per_magnetic_atom": 26}, {"order": "spins opposed in all of the Re–Re pairs at 6.10 Å, all at 7.72 Å and half at 8.23 Å", "energy_meV_per_magnetic_atom": 43}]}, "ground_state": {"method": "r²SCAN+rVV10", "program": "dft", "energy_above_hull_meV_per_atom": 18}, "notes_on_the_results": {"notes": ["By their coarse meshes of k-points, the list's energies can be several meV off.", "This is the lowest state found from 14 collinear starts. The list's distances and energies, per Re, are from rougher runs with fewer k-points, on the structure relaxed from parallel spins. With the full k-points, and relaxed only where that promised a gain, the best other state of short period lies 7.5 meV per Re higher. An order that turns over less often, as with two layers up and two down, or unevenly, as with one spin in four, lies closer to parallel spins, at 0 meV per Re in the rougher runs, but isn't counted as the best other state. The list leaves out further states, from +49 up.", "The ground state's Fermi level lies about 0.5 eV below a gap of about 0.4 eV, with 1 hole between them for every 12 atoms. The minority spin has a gap of 0.89 eV, with the Fermi level within 0.05 eV of its lower edge."]}}